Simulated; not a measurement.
{"formula": "InAlN2", "space_group": "I-42d", "property": "Pockels effect", "method": {"name": "r²SCAN perturbation theory for χ⁽²⁾, the Raman tensors, the Born charges and the vibrations at Γ, in a clamped cell at 0 K and at low optical frequency", "program": "The DFT code, with our own scripts for combining those by Veithen, Gonze and Ghosez's formula", "known_error": "In our tests on ten bulk crystals with gaps over 1.5 eV in r²SCAN, a main entry was typically 16% from the measured one and 0.6 to 1.3 times it, but three or four times off against films of AlN and GaN, and other entries were rougher."}, "notes": ["r is in Voigt's notation, with x, y and z along a, b and c. Symmetry gives the entries that aren't listed, and all change sign in the inverted crystal.", "Each largest value is over all polarisations of the light and directions of the field. The field's sense, which isn't given, is the one that makes r positive, and its parts' signs follow that.", "A field E changes the refractive index n by −n³rE/2.", "The remaining notes are on the crystal's structure and ground state.", "The gap in r²SCAN is typically 20 to 30% too narrow, by our tests."], "structure": {"cell": {"a": 4.707, "c": 9.184}, "sites": [["In", "4a", 0, 0, 0], ["Al", "4b", 0, 0, 0.5], ["N", "8d", 0.2985, 0.25, 0.125]], "relaxed_in": "r²SCAN", "starting_structure": "a calculated one from the Alexandria database"}, "values": {"largest_r_pm_per_V": 0.84, "largest_n3r_pm_per_V": 11.1, "largest_n3r_over_the_permittivity_along_the_field_pm_per_V": 1.1, "of_the_largest_r": {"light_polarised": "at θ = 51° from z and φ = 45° from x", "field": "at θ = 62° from z and φ = 45° from x", "electrons_part_pm_per_V": -0.21, "ions_part_pm_per_V": 1.05, "clamped_permittivity_along_the_field": 10.1, "vibrations_that_give_most": [{"frequency_cm-1": 589, "part_pm_per_V": 0.47, "kinetic_energy": "67% on N and 32% on Al"}, {"frequency_cm-1": 539, "part_pm_per_V": 0.34, "kinetic_energy": "82% on N and 15% on Al"}, {"frequency_cm-1": 513, "part_pm_per_V": 0.26, "kinetic_energy": "93% on N"}]}, "r_pm_per_V": {"r41": 0.76, "r63": 0.65}, "electrons_parts_pm_per_V": {"r41": -0.18, "r63": -0.18}, "ions_parts_pm_per_V": {"r41": 0.94, "r63": 0.82}, "refractive_indices_for_light_polarised": {"across c": 2.378, "along c": 2.346}}, "ground_state": {"method": "r²SCAN", "program": "dft", "energy_above_hull_meV_per_atom": 35, "magnetic_order": "none"}, "notes_on_the_results": {"notes": ["The electrons' response keeps r²SCAN's own gap, which is about 1.8 eV on its k-mesh, though a mesh can miss the band edges. The cell is clamped, as above its acoustic resonances, so the part that a piezoelectric strain adds is left out.", "The product n³r is largest for about the same light and field as r.", "The ratio of n³r to the clamped permittivity along the field is largest for about the same light and field as r.", "The remaining notes are on the crystal's structure and ground state.", "Another structure of this formula, one from the Materials Project in space group Pna2_1, lies 22 meV per atom below the crystal."]}, "run_times": {"this_property": ["r²SCAN DFPT Raman tensors and χ⁽²⁾ with their ground state (8 atoms, 5×5×5 k-mesh, 9×9×9 k-mesh for the density and further k-points of its own for the field's response): 98 s on 16 vCPUs (AMD EPYC).", "r²SCAN DFPT Γ-point phonons, permittivity and Born charges with their ground state (8 atoms, 128 k-points, further k-points of its own for the field's response): 21 s on 16 vCPUs (AMD EPYC).", "Together these used 32 vCPU-minutes."]}}